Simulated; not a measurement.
{"formula": "CaMg2Zn10", "space_group": "Fmmm", "property": "Bader charges", "method": {"name": "r²SCAN, with Bader's analysis of the density", "program": "our DFT code", "known_error": "In our tests on over 100 crystals, our DFT code's and VASP's mean charges of an element differed by 0.01 e in the median, and by about 0.3 e at most, in perchlorates, where our DFT code's match a calculation with all the electrons."}, "notes": ["Sites are numbered by element in the order of the structure's list, and are given only where an element's atoms differ by 0.05 e or more.", "A Bader charge is not an oxidation state: in a salt it's usually smaller, and in an alloy it also counts how the atoms share the space.", "Our own script averages the atoms' charges, and gives any maximum of the density on a bond between two like atoms of a non-metal or metalloid to those atoms.", "Electrons between the atoms, as in an electride, count as an atom's unless the density has a maximum there."], "structure": {"cell": {"a": 5.462, "b": 12.302, "c": 12.887}, "sites": [["Ca", "4a", 0, 0, 0], ["Mg", "8d", 0.25, 0, 0.25], ["Zn", "8e", 0.25, 0.25, 0], ["Zn", "16m", 0, 0.1101, 0.396], ["Zn", "16m", 0, 0.1845, 0.1719]], "relaxed_in": "r²SCAN", "starting_structure": "a calculated one from the Alexandria database"}, "values": {"mean_charges_e": {"Ca": 1.35, "Mg": 1.48, "Zn": -0.43}, "charges_of_unlike_sites_e": {"Zn1": -0.16, "Zn2": -0.55, "Zn3": -0.45}, "mean_basin_volumes_Å3": {"Ca": 14.2, "Mg": 6.3, "Zn": 19.0}}, "ground_state": {"method": "r²SCAN", "program": "our DFT code", "energy_above_hull_meV_per_atom": 117, "magnetic_order": "none"}, "run_times": {"this_property": ["Our DFT code, r²SCAN single point with Bader charges (13 atoms, 384 k-points): 25 s on 16 vCPUs (Intel Xeon)."]}}